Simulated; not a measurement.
{"formula": "Mg2Te2O7", "space_group": "Cm", "property": "point defect", "of": {"defect": "interstitial H"}, "method": {"name": "r²SCAN supercell at one k-point, searched from several starting structures in PBEsol, corrected for its size, and set against HSE06's band edges", "program": "VASP 6.6.1, with our DFT code for the band edges and the permittivity, and pydefect 0.10.1 for the correction"}, "notes": ["Charges from +1 to −1 were calculated, in a supercell of 66 atoms whose images lie 9.7 Å apart. There, at one mean-value k-point, away from Γ, VASP relaxed twelve defect structures with PBEsol, and then, with r²SCAN, the best at each charge that the defect held. A relaxation stops, often at its first step in the second functional, once it is predicted to gain under 4 meV more in the first or 8 meV in the second, and that gain is counted. One that runs out of steps may have up to 50 meV left. The size correction (after Kumagai and Oba) uses a static permittivity of 6.9 to 15.8 by axis.", "Only its likeliest places were calculated, so a lower one may have been missed. Only the nearest neighbours are listed, so longer bonds may be left out. HSE06 often makes so wide a gap too narrow, by a few tenths of an eV or, in the widest, by over 2 eV, so levels may lie further from one edge or both than is given, and one just inside the true gap may be missed. The edges' error also passes into the formation energies of charged states, and of those with a shallow or localised carrier.", "The remaining notes are on the crystal's structure and ground state.", "The gap in r²SCAN is typically 20 to 30% too narrow, by our tests."], "caution": "Some of these results are doubtful; see the notes after them.", "structure": {"cell": {"a": 6.773, "b": 8.132, "c": 5.298, "beta": 96.07}, "sites": [["Mg", "4b", 0, 0.1984, 0], ["Te", "2a", 0.2654, 0, 0.567], ["Te", "2a", 0.7218, 0, 0.371], ["O", "2a", 0.0524, 0, 0.3054], ["O", "2a", 0.0801, 0, 0.8094], ["O", "2a", 0.4293, 0, 0.2801], ["O", "4b", 0.2349, 0.3285, 0.1356], ["O", "4b", 0.386, 0.1922, 0.6793]], "relaxed_in": "r²SCAN", "starting_structure": "a calculated one from the Alexandria database"}, "values": {"host_band_gap_eV": 4.49, "stable_charges": null, "transition_levels": [{"charges": "+1/0", "above_valence_band_eV": null, "below_conduction_band_eV": null}, {"charges": "0/-1", "above_valence_band_eV": null, "below_conduction_band_eV": null}], "formation_energy_with_fermi_level_at_valence_band_top_eV": {"+1": -1.3, "0": null, "-1": 4.87}, "formation_energy_with_fermi_level_in_mid_gap_eV": null, "growth_for_these_energies": {"chemical_potentials_from_elements_at_0_K_eV": {"H": -1.08}, "in_equilibrium_with": ["the phases into which the crystal would decompose, in its place", "solid MgTeO₄ from the Materials Project", "solid Mg₃TeO₆ from the Materials Project", "solid Mg₂Te₃O₈ from the Materials Project", "solid MgTeO₃·6H₂O from the Materials Project"]}, "unpaired_electrons": {"+1": 0, "0": 1, "-1": 0}}, "ground_state": {"method": "r²SCAN", "program": "our DFT code", "energy_above_hull_meV_per_atom": 59, "magnetic_order": "none"}, "notes_on_the_results": {"notes": ["Aligned by the mean electrostatic potential, HSE06's valence-band top lies 0.63 eV below r²SCAN's, and its conduction-band bottom 0.38 eV above r²SCAN's, whose gap is 3.48 eV with the supercell's settings. These values leave out spin–orbit coupling, which hardly changes the ground state's gap. Unless it is said below, a deep level stays put while those edges move, so its depth changes by that edge's shift.", "The charges' crossing (+1/−1) lies 3.09 eV above the valence-band top.", "At a charge of +1, it has 1 O at 1.06 Å. At a charge of −1, it has 1 O at 1.02 Å, and 2 O atoms have moved 0.8 to 0.9 Å towards it. At a charge of 0 the defect has the localised electron. 27% of its orbital is on one Te, with 59% in all on four O nearby. The Te's 5 bonds to O, of 1.83 to 2.00 Å, lengthen by between 0.02 and 0.19 Å. The Te moves 0.23 Å relative to those neighbours. Another bond of 2.28 Å, between one O and one Te, shortens by 0.18 Å.", "By these energies the crystal can't form from O₂ at 1000 K and 1 bar (−1.10 eV for O), so, of the growths that its competing phases allow, the one that needs the least of that gas is taken, whether or not it is the best. These energies put the crystal 59 meV per atom above its competing phases of other formulas, so it is taken as level with them, which narrows the chemical potentials' range or fixes them. From H₂ gas at 1000 K and 1 bar, whatever else that would form, H⁺ costs −1.67 eV with the Fermi level at the valence-band top.", "The following capture's numbers are only for information, and aren't settled, since the energy of one of its two charges isn't. At a charge of 0 the defect can capture a hole from the valence-band top, which frees 2.89 eV. The atoms then move, by 4.1 amu^½ Å in mass-weighted distance, and give 1.75 eV to phonons, so the emission peaks at 1.14 eV. Of that relaxation, 0.36 eV is the correction for the cell's size, mostly for the ions' polarisation beyond it. The motion and its forces are only those within the cell. By the forces that set off that motion, the phonons' mean energy is 56 meV, and so the Huang–Rhys factor is 31. That makes the band 0.73 eV wide at half its height in the cold, and 0.82 eV at 300 K. The two states' parabolas cross 0.19 eV up, which is the classical barrier to capture without light. Any error in HSE06's gap passes into these energies.", "In r²SCAN the lowest state at a charge of −1 came from the proton's own structure, and lies 0.17 eV below the best from the other starting structures. From +1 to that state the H stays bonded to O, and one Te–O bond lengthens from 1.89 to 2.42 Å.", "At a charge of 0 the electron is loosely trapped. In our tests such ones came out up to 1.1 eV deeper than in HSE06, so that charge's energy and levels aren't settled. That charge may be the lowest in mid-gap, so the energy there isn't settled. H is bonded at −1 as it is at +1, so it isn't a hydride there, and the two electrons are on the host.", "These numbers aren't settled, and are only for information. The charges that came out stable are +1, 0 and −1. With the Fermi level at the valence-band top, the formation energy came out at 1.58 eV at a charge of 0. A localised carrier's energy is from an orbital of the distorted cell without it, and moves with its band edge from r²SCAN to HSE06. Counted from the valence-band top, the runs put the level (+1/0) at 2.89 eV and the level (0/−1) at 3.28 eV. In mid-gap the formation energy came out at 0.94 eV.", "Steam and hydrogen's other gaseous compounds are counted only as solids at 0 K, so in a crystal that hydrogen reduces easily the true formation energy is higher. With the Fermi level less than 1.30 eV above the valence-band top its energy is below zero, so it would form until it had pushed the Fermi level back. No growth is in equilibrium with so unstable a crystal. Its own atoms' chemical potentials are on average 0.06 eV higher than those that are used, and one element's may be many times that, which would shift the formation energies, but not the levels."], "on_the_method": {"known_error": "This sort of defect wasn't checked systematically, but donors' levels deeper than 0.1 eV were 0.4 eV from measured ones on average, and anion vacancies' 0.6 eV; formation energies were 0.5 eV off for Schottky and Frenkel pairs, nearly all in halides, and a like calculation of neutral oxygen vacancies was 0.8 eV off."}}, "run_times": {"this_property": ["Our DFT code, r²SCAN single point (11 atoms, 75 k-points): 12 s on 4 vCPUs (Intel Xeon).", "Our DFT code, HSE06 single point with band energies (11 atoms, 42 k-points, bands at 1 k-point): 25 s on 16 vCPUs (AMD EPYC).", "Our DFT code, r²SCAN single point with band energies (11 atoms, 144 k-points, bands at 4 k-points): 15 s on 4 vCPUs (Intel Xeon).", "Our DFT code, r²SCAN DFPT Γ-point phonons, permittivity and Born charges with their ground state (11 atoms, 75 k-points, further k-points of its own for the field's response): 18 s on 16 vCPUs (AMD EPYC).", "pydefect, finite-size charge corrections, 19 runs: 2 to 3 s each on 4 vCPUs, summing to 41 s.", "Its runs, timed or not, include those on the perfect crystal, and any on an element, but not those behind its hull of competing phases."]}}